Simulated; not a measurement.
{"formula": "ScMnFe", "space_group": "Imma", "property": "altermagnetism and spin splitting", "method": {"name": "r²SCAN", "program": "dft", "known_error": "Its classing of a given order agreed with a second analysis for all 137 antiferromagnets in our tests, so it is as sure as the calculated order and structure."}, "notes": ["In the calculated order, spins are opposed in all of the Mn–Mn pairs at 2.52 Å and in none of the Fe–Fe pairs at 2.53 Å. The real crystal's pattern can be another.", "The remaining notes are on the crystal's structure and ground state.", "r²SCAN puts the magnetic metals Cr, Fe and Co too low in energy beside many of their compounds, so one that has been made can seem unstable, most of all where that element is among its competing phases.", "r²SCAN can give a metal moments that are too large, or that the real one lacks, and can choose the wrong order.", "r²SCAN's large moments on Mn made several metals' volumes over 5% too large in our tests."], "caution": "The crystal's structure or ground state is in some doubt; see the notes after the results.", "structure": {"cell": {"a": 5.038, "b": 5.055, "c": 7.321}, "sites": [["Sc", "4e", 0, 0.25, 0.626], ["Mn", "4c", 0.25, 0.25, 0.25], ["Fe", "4a", 0, 0, 0]], "relaxed_in": "r²SCAN", "starting_structure": "a calculated one from the Alexandria database"}, "values": {"is_altermagnet": false, "largest_spin_moment_within_a_sphere_μB": 3.19, "best_other_order_less_best_altermagnet_meV_per_magnetic_atom": -62}, "ground_state": {"method": "r²SCAN", "program": "dft", "energy_above_hull_meV_per_atom": 91, "magnetic_order": "antiferromagnetic"}, "notes_on_the_results": {"notes": ["It isn't an altermagnet, since a translation takes one spin's atoms to the other's, which makes the two spins' bands the same at every k-point. Of the orders that were searched, the best altermagnet lies 62 meV per Mn or Fe atom higher. That compares the best order of each sort on the structure and k-points of the search's rougher runs, and so leaves out what each gains by relaxing.", "The remaining notes are on the crystal's structure and ground state.", "In its magnetic order, a distortion shifts atoms by up to 0.08 Å, which is averaged out in the structure that is given."]}}